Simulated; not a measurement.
{"fragment": "Ta(CH3C(CH2)(CH3)N)", "formula": "TaC4H8N", "covered_by": "Si*, 24 in the cell, or 15.7 a nm²", "face": "TaSi₂(10-12)", "about": "Part of a network of reactions for the thermal atomic layer deposition of TaSi2 on itself. The slab was cut from the crystal at rev-vdW-DF2's lattice (a = 4.800, c = 6.586 Å), and is 7.6 Å thick, with its lowest 52% of atoms held and Si outermost. In rev-vdW-DF2 it had the lowest surface energy of 24 endings of 6 low-index faces that aren't polar, each in its smallest cell, at chemical potentials midway between those of the film's equilibria with its two neighbouring solids. In rev-vdW-DF2's tests of this slab with Cl, CO and an adatom, a finer k-mesh than the energies' moved an energy of adsorption by up to 0.009 eV (0.6%), a wider cell (where the site was the same) by 0.01 eV (0.7%), and more held layers by 0.06 eV (3.8%), where the percentages are of those energies' mean size.", "method": "Plane-wave PAW DFT in our DFT code. rev-vdW-DF2 made the structures and vibrations, from starts that learned potentials proposed, and r²SCAN+rVV10, optB88-vdW and RPBE are single points on those structures. optB88-vdW is close kin to rev-vdW-DF2, so their agreement shows little. RPBE has no dispersion, so it binds large fragments too weakly, to the slab and to each other. A star marks what is adsorbed. Energies are electronic, with no zero-point energy unless they say so. PET-MAD ran with D3 dispersion. The slab is Ta27Si60, with its lowest 45 atoms held, in a cell of 1.53 nm² by 27.5 Å, with a dipole correction. Its k-mesh is 2×2 shifted for structures and 3×3 shifted for energies, which are extrapolated from a Gaussian smearing of 0.2 eV. Each energy had a search for lower electronic states. rev-vdW-DF2's also tested for a magnet, and the other methods have spin only where it found one. In a bond or a structure the slab's atoms are marked (s) and the layer's (l), and z is from the slab's highest atom under the layer alone. Atoms count as bonded within 1.22 times the sum of their covalent radii plus 0.1 Å, and hollows of different stacking aren't told apart. Wavenumbers are with the slab held still, so by the reduced mass the stretch of a bond to one of its atoms is too low, by up to about half where that atom is much the lighter. The layer is held still too, so the stretch of a heavy atom's bond to one of its light atoms can be several times too low. The layer serves as the surface. Its atoms stay near their places in the lowest arrangement found in which all touch the slab, and none of the slab's moves by over about 1.8 Å. Each energy is taken against that layer alone. Whatever the equation names is added to the whole layer. Whether such a layer would form, or last at a process's temperature, isn't tested here.", "the_layer_alone_in_rev-vdW-DF2": {"copies_by_their_bonds": {"Si to 1 Si": 7, "Si to 1 Si and 1 Ta": 4, "Si to 2 Si and 1 Ta": 4, "Si to 3 Si and 1 Ta": 3, "no bond to the slab": 2, "Si to 1 Si and 2 Ta": 2, "Si to 3 Si and 2 Ta": 1, "Si to 2 Si and 2 Ta": 1}, "contacts_of_bonding_length_between_copies": {"Si–Si": 36}, "it_rebuilds_the_face": "It moves atoms of the slab by up to about 1.6 Å."}, "known_errors": ["Against 9 binding energies of H, O and small molecules on Ru, Rh and Ir, derived from measurements, the mean absolute error was 0.33 eV (29% of the mean size) in rev-vdW-DF2, 0.49 (43%) in r²SCAN+rVV10, 0.33 (29%) in optB88-vdW and 0.29 (25%) in RPBE. In rev-vdW-DF2, all of them were too strong. RPBE's error is mostly that of NH₃ and two alkanes, which it binds too weakly or not at all. In rev-vdW-DF2, 7 differences between them of over 0.2 eV (0.61 on average) were 25% off, and 100% had the right sign. So rev-vdW-DF2 missed our pass mark (0.2 eV and 25%, with differences under 50% off and 85% right in sign). Trends between faces are barely tested. No measured case had a halogen, a precursor or a large ligand, or was on Mo or a compound.", "In all 26 whole reactions that were checked against tabulated enthalpies (of metal halides, carbonyls and RuO₄), all four methods put the way from the gaseous precursor to the film too far uphill, by a mean 1.6 to 1.9 eV a molecule (47% to 57% of the mean size). Their spread doesn't show this error, and how it's shared among the steps is unknown.", "That check is of clean faces. Among spectators only two values were checked, water's binding among O on Ru and CO's barrier to burning among O on Rh (with 0.44 of a layer, against the measured 0.5), and the mean absolute error was 0.18 eV (20% of the mean size) in rev-vdW-DF2, 0.33 (37%) in r²SCAN+rVV10, 0.18 (21%) in optB88-vdW and 0.27 (30%) in RPBE. These are too few for a pass.", "A lower arrangement may exist. A fragment that is no step's reactant has seldom had such a start.", "Of 161 random states and tops on covered faces, a search twice as long from another seed found one lower by over 0.1 eV for 29 (18%), by 1.12 eV at most, and only a higher one for 25. It found one for 1 of the 2 that had none.", "In 14 random cases with no spin in the narrower cells, VASP's r²SCAN+rVV10 gave the saddles' heights over their two ends within 0.008 eV of this program's on average (1.0% of their mean size), and 0.04 eV at worst."], "search": "The learned potential PET-MAD relaxed 112 starts, and then 96 changes to the lowest. Another learned potential relaxed the lowest again, with more starts. DFT relaxed 3 of the proposed structures.", "reaction": "Ta(solid) + 4 CH4(g) + NH3(g) → Ta(CH3C(CH2)(CH3)N)* + 5.5 H2(g)", "its_energy_eV": {"covered": {"rev-vdW-DF2": 1.21, "r²SCAN+rVV10": 1.19, "optB88-vdW": 1.08, "RPBE": 2.75, "range": "1.67 eV, 107% of their mean size (0.13 eV without RPBE)", "signs": "agree"}, "clean": {"rev-vdW-DF2": 2.1, "r²SCAN+rVV10": 2.27, "optB88-vdW": 2.04, "RPBE": 3.61}}, "rise_from_the_clean_face_eV": {"rev-vdW-DF2": -0.89, "r²SCAN+rVV10": -1.08, "optB88-vdW": -0.96, "RPBE": -0.86, "range": "0.22 eV, 23% of their mean size (0.19 eV without RPBE)", "signs": "agree"}, "in_rev-vdW-DF2": {"bonded": "Ta to 7 Si and 1 Ta; C to 1 Si", "bonded_on_the_clean_face": "Ta to 4 Si and 2 Ta; N to 1 Si and 1 Ta", "bonds_to_the_slab_Å": {"Ta1–Si(l)": [2.59, 2.62, 2.65, 2.7, 2.92], "Ta1–Si(s)": [2.68, 2.98], "Ta1–Ta(s)": [3.32], "C2–Si(l)": [1.91]}, "own_bonds_Å": {"C2–C5": 1.55, "C5–C6": 1.54, "C5–C10": 1.54, "Ta1–N14": 1.82, "C5–N14": 1.43}, "bader_charge_e": 0.06, "bader_charges_e": {"Ta1": 1.37, "C2": -0.65, "C5": 0.42, "C6": 0.03, "C10": 0.02, "N14": -1.14}, "work_function_eV": {"the_layer_alone": 4.69, "with_it": 4.34}, "structure_Å": "Ta1 0.00 0.00 1.33; C2 -1.52 2.42 4.06; H3 -0.56 2.96 4.12; H4 -2.13 2.75 4.92; C5 -1.23 0.90 4.17; C6 -0.35 0.65 5.41; H7 -0.13 -0.43 5.50; H8 0.60 1.19 5.32; H9 -0.87 0.98 6.32; C10 -2.54 0.09 4.28; H11 -2.32 -0.98 4.37; H12 -3.16 0.24 3.39; H13 -3.12 0.41 5.16; N14 -0.52 0.46 3.01; Ta(s) -0.69 -1.16 -1.71; Si(s) 0.40 1.21 -1.03; Si(s) 1.54 -1.67 -0.60; Si(l) -1.28 -2.21 0.88; Si(l) 2.59 -1.32 1.52; Si(l) -2.26 0.22 0.02; Si(l) 2.34 1.17 0.67; Si(l) -1.06 2.31 0.60; Si(l) -2.35 3.08 2.47"}, "doubts": ["Some of these results are doubtful; see the notes after them."], "notes_on_the_results": {"doubts": ["Ta(CH3C(CH2)(CH3)N)* moves an atom of the slab or the layer by 1.33 Å, so it doesn't simply lie on the face as that was cut.", "The layer itself may not last. In rev-vdW-DF2 a structure of it in which a copy rose out of contact with the slab lay 0.34 eV lower, and was set aside."]}, "run_times": ["a search for a fragment's layers with the learned potential PET-MAD (120 atoms): 3,167 s on 16 vCPUs (AMD EPYC).", "anneals by molecular dynamics, and relaxations with a learned potential, and not DFT (111 atoms): 125 s on one shared H100.", "relaxations with a learned potential, and not DFT, 2 runs (111 to 125 atoms): 2 to 28 s each on one shared H100.", "rev-vdW-DF2 relaxation of a slab in our DFT code, 8 runs (111 to 125 atoms): 98 to 744 s each on 16 vCPUs (AMD EPYC, Intel Xeon).", "rev-vdW-DF2 single point on a slab in our DFT code, with a search for lower electronic states, 4 runs (111 to 125 atoms): 49 to 649 s each on 16 vCPUs (AMD EPYC, Intel Xeon).", "a search for a fragment's poses with the learned potential PET-MAD (125 atoms): 1,603 s on 16 vCPUs (AMD EPYC).", "r²SCAN+rVV10 single point on a slab in our DFT code, with a search for lower electronic states, 2 runs (111 to 125 atoms): 250 to 284 s each on 16 vCPUs (AMD EPYC).", "optB88-vdW single point on a slab in our DFT code, with a search for lower electronic states, 2 runs (111 to 125 atoms): 108 to 129 s each on 16 vCPUs (AMD EPYC, Intel Xeon).", "RPBE single point on a slab in our DFT code, with a search for lower electronic states, 2 runs (111 to 125 atoms): 122 to 230 s each on 16 vCPUs (AMD EPYC, Intel Xeon).", "rev-vdW-DF2 force constants of an adsorbate by finite differences in our DFT code, 3 runs (125 atoms): 1,215 to 1,688 s each on 16 vCPUs (AMD EPYC, Intel Xeon)."]}